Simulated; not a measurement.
{"formula": "RbCoCrF6", "space_group": "C2/m", "property": "a calculation that gave no result", "of": {"calculation": "magnetocrystalline anisotropy", "settings": {"functional": "r2SCAN", "self-consistent": false}}, "method": {"name": "magnetocrystalline anisotropy, for the crystal as relaxed in r²SCAN+U (U = 2.3 eV on Co and 1 eV on Cr)", "program": "dft"}, "notes": ["The remaining notes are on the crystal's structure and ground state.", "In our tests on five chlorides and bromides, the gap in r²SCAN with a U was up to 1.5 eV too narrow. We have tested no fluoride, whose gap may be several eV too narrow.", "r²SCAN+U can choose the wrong magnetic order, or give one to a crystal that really has none.", "With a U, an order of the d orbitals can distort a crystal far more than it really does."], "caution": "The crystal's structure or ground state is in some doubt; see the notes after the results.", "structure": {"cell": {"a": 12.654, "b": 7.224, "c": 7.287, "beta": 124.94}, "sites": [["Rb", "4i", 0.3882, 0, 0.6457], ["Co", "4e", 0.25, 0.25, 0], ["Cr", "2a", 0, 0, 0], ["Cr", "2c", 0, 0, 0.5], ["F", "4i", 0.0596, 0, 0.3093], ["F", "4i", 0.3307, 0, 0.0737], ["F", "8j", 0.1227, 0.1894, 0.079], ["F", "8j", 0.1228, 0.1893, 0.6665]], "relaxed_in": "r²SCAN+U (U = 2.3 eV on Co and 1 eV on Cr)", "starting_structure": "a calculated one from the Materials Project"}, "ground_state": {"method": "r²SCAN+U", "program": "dft", "energy_above_hull_meV_per_atom": 0, "magnetic_order": "ferrimagnetic"}, "notes_on_the_results": {"notes": ["The anisotropy is not settled, since the spins' response to spin–orbit coupling comes out unstable. An unstable response may be the method's fault, or the calculated collinear order may be no minimum.", "The remaining notes are on the crystal's structure and ground state.", "The crystal's relaxation began in space group Imma with 18 atoms in the primitive cell, and didn't keep that symmetry.", "In rougher runs, whose k-points may differ, another magnetic order lies only 2.9 meV per Co or Cr atom above the one that is given, and has a gap in r²SCAN+U that is about 0.4 eV wider."]}, "run_times": {"this_calculation": ["r²SCAN single point with force-theorem magnetic anisotropy, stopped by an error, 3 runs (18 atoms, 48 k-points, spin-polarised): 54 s to 3.1 min each on 16 vCPUs, summing to 5.1 min."]}}